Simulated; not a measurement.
{"formula": "As5Te7I", "space_group": "Cm", "property": "relaxed structure and formation energy", "method": {"name": "r²SCAN+rVV10", "program": "dft", "known_error": "On crystals of molecules or chains in our tests, it missed measured formation enthalpies by 0.07 eV per atom and volumes by 3% on average. Its competing phases and elements may have used one too. Put on one zero, their energies agreed within 0.13 meV per atom in nine of ten, but about one magnetic run in fifty ended in another state."}, "notes": ["The values with spin–orbit coupling rest on a further run, with no atom moved. All the others leave it out.", "The hull is built from a list of measured and predicted phases of these elements, in the same method. Most of those were relaxed by a learned potential and then loosely by DFT, which in a few left the potential's cell as it was.", "A label such as As1 counts that element's sites, in the structure's order."], "caution": "Some of these results are doubtful; see the notes after them.", "structure": {"cell": {"a": 14.602, "b": 3.984, "c": 14.404, "beta": 109.48}, "sites": [["As", "2a", 0, 0, 0], ["As", "2a", 0.0383, 0, 0.6251], ["As", "2a", 0.302, 0, 0.7435], ["As", "2a", 0.3541, 0, 0.4149], ["As", "2a", 0.6852, 0, 0.2019], ["Te", "2a", 0.1586, 0, 0.3325], ["Te", "2a", 0.1926, 0, 0.0582], ["Te", "2a", 0.4688, 0, 0.1126], ["Te", "2a", 0.5749, 0, 0.5161], ["Te", "2a", 0.7642, 0, 0.8511], ["Te", "2a", 0.8462, 0, 0.5616], ["Te", "2a", 0.8826, 0, 0.2886], ["I", "2a", 0.4969, 0, 0.8095]], "relaxed_in": "r²SCAN+rVV10", "before_relaxation": {"source": "a calculated one from the Materials Project", "space_group": "Cm", "cell": {"a": 14.915, "b": 4.032, "c": 14.572, "beta": 109.98}, "sites": [["As", "2a", 0, 0, 0], ["As", "2a", 0.0371, 0, 0.6369], ["As", "2a", 0.3092, 0, 0.7411], ["As", "2a", 0.355, 0, 0.4184], ["As", "2a", 0.6835, 0, 0.204], ["Te", "2a", 0.1603, 0, 0.3353], ["Te", "2a", 0.1919, 0, 0.0624], ["Te", "2a", 0.4712, 0, 0.1138], ["Te", "2a", 0.5748, 0, 0.529], ["Te", "2a", 0.7709, 0, 0.8482], ["Te", "2a", 0.8465, 0, 0.5676], ["Te", "2a", 0.8814, 0, 0.2933], ["I", "2a", 0.503, 0, 0.8163]]}}, "values": {"formation_energy_eV_per_atom": -0.006, "energy_above_hull_meV_per_atom": 29, "cohesive_energy_eV_per_atom": 2.64, "band_gap_eV": 0.35, "gap_is_direct": false, "least_direct_gap_eV": 0.52, "density_g_per_cm3": 5.86, "volume_Å3_per_atom": 30.38, "magnetic_order": "none", "formation_energy_with_spin_orbit_eV_per_atom": -0.002, "band_gap_with_spin_orbit_eV": 0.34, "least_direct_gap_with_spin_orbit_eV": 0.38, "dimensions_of_bonding": 1, "is_polar": true, "nearest_neighbours_Å": {"As–Te": 2.64, "As–I": 2.68}, "neighbours": {"As1 and As2": "3 Te at 2.64 to 2.70 Å", "As3": "1 I at 2.68 Å and 2 Te at 2.69 Å", "As4 and As5": "6 Te at 2.70 to 3.06 Å", "Te1, Te2 and Te3": "3 As at 2.65 to 2.99 Å", "Te4": "3 As (2 at 2.70 and 1 at 3.06 Å, the nearest two 95° apart)", "Te5": "2 As at 2.69 Å (95° apart)", "Te6": "3 As (1 at 2.64 and 2 at 2.93 Å)", "Te7": "3 As (1 at 2.73 and 2 at 2.82 Å)", "I": "1 As at 2.68 Å"}, "lowest_mixture_of_other_formulas": [{"formula": "As2Te3", "space_group": "C2/m", "share_of_atoms": 0.769, "formation_energy_eV_per_atom": -0.007, "structure_is_from": "the Materials Project"}, {"formula": "AsTeI", "space_group": "C2/m", "share_of_atoms": 0.231, "formation_energy_eV_per_atom": -0.124, "structure_is_by_analogy": true}], "energy_above_that_mixture_meV_per_atom": 29}, "notes_on_the_results": {"notes": ["DFT reaches this structure both by itself and after a learned potential has taken the relaxation's first steps. No distortion of lower symmetry was looked for, except any that an order of spins or orbitals brings, so the crystal may be unstable against one.", "With a gap as narrow as this crystal's, r²SCAN+rVV10 can put the wrong valley lowest, as it does in Ge.", "The strongest bonds, judged by their lengths, form chains, and the shortest contact between those is As–I at 3.38 Å.", "The formation energy is relative to grey As, trigonal Te and solid I₂.", "Another structure of this formula, one from the Materials Project in space group Cm too but with its atoms arranged differently, lies 16 meV per atom below the crystal. That structure has a formation energy of −0.022 eV per atom and 30.0 Å³ per atom, and is listed with 13 atoms in its primitive cell. On its own mesh of k-points, that structure's gap is 0.6 eV in r²SCAN+rVV10 (a full calculation, which looks between those k-points, may find it up to 1 eV narrower, or closed).", "No moments survive from a start with parallel spins.", "The band gap is indirect, from a point near k = (0.02, 0.13, −0.47) to a point near k = (0.08, 0, −0.19). At their nearest, the two edges' k-points lie 0.25 Å⁻¹ apart. The least direct gap lies at a point near k = (0.08, 0, −0.17). Here k is in the reciprocal axes of the conventional cell.", "Spin–orbit coupling changes the gap little, and narrows the direct gaps little on average, so the bands are taken not to be inverted by it.", "In r²SCAN+rVV10, a gap as narrow as this crystal's is often half the real one, or less."]}, "run_times": {"relaxation_and_ground_state": ["r²SCAN+rVV10 single point, 2 runs (13 atoms, 36 k-points, spin-polarised): 16 to 17 s each on 16 vCPUs (AMD EPYC).", "r²SCAN+rVV10 single point (13 atoms, 40 k-points): 21 s on 4 vCPUs (AMD EPYC).", "r²SCAN+rVV10 relaxation, 4 runs (13 atoms): from 16 s (36 k-points, 5 steps) to 44 s (135 k-points, 6 steps) on 16 vCPUs (AMD EPYC), summing to 2.0 min.", "r²SCAN+rVV10 single point with band energies, 4 runs (13 atoms, 80 k-points): from 16 s (bands at 20 k-points) to 36 s (bands at 98 k-points) on 16 vCPUs (AMD EPYC), summing to 1.7 min.", "r²SCAN+rVV10+SOC single point with band energies, 2 runs (13 atoms, 40 k-points): 46 s (with a search for the band edges over many further k-points) and 47 s (bands at 14 k-points) on 16 vCPUs (AMD EPYC).", "Together these used 94 vCPU-minutes."]}}